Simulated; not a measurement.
{"formula": "LiTiO2", "space_group": "P-1", "property": "magnetic ordering temperature, exchange couplings and magnons", "method": {"name": "r²SCAN+U (U = 1.4 eV on Ti) fit to collinear orders' energies, with a classical Monte Carlo", "program": "The DFT code and UppASD 6.0.2", "known_error": "On oxides and fluorides with a U it was mostly too low, and came within a quarter of the measured ordering temperature for 7 of 9 in our first test but only 1 of 11 in a second, where it gave 0.1 to 2 times the measured one, and it was far too high for a ferromagnetic iodide."}, "notes": ["These values belong to the calculated collinear order, which may well not be the real one, and another order would have others.", "The couplings are from the energies of collinear orders, with the relaxed crystal held. 25 runs were made, in cells of up to 32 atoms. The k-meshes have 75 to 125 points.", "The model leaves out anisotropy, which can hold a collinear order against a small gain.", "The Curie–Weiss temperature is much rougher than an ordering temperature, and can have the wrong sign where couplings compete.", "A coupling's neighbours are the number of such pairs that an atom of its first site has, on average.", "With the same couplings, quantum spins S would have mean-field and Curie–Weiss temperatures (S + 1)/S times as large as these classical ones.", "With a U the couplings and magnons may still be too strong. Classical spins order too low, which can hide that in the temperature.", "An element's sites are numbered as they come in the structure.", "The remaining notes are on the crystal's structure and ground state.", "r²SCAN+U can choose the wrong magnetic order, or give one to a crystal that really has none.", "A U can give moments to a compound with one d electron that really has none, as it does the metal SrVO₃, and VO₂, whose ions really pair.", "With a U, an order of the d orbitals can distort a crystal far more than it really does."], "caution": "Some of these results are doubtful; see the notes after them.", "values": {"curie_temperature_K": null, "mean_field_temperature_K": null, "curie_weiss_temperature_K": -38, "model_keeps_the_order": false, "magnon_bandwidth_meV": null, "mean_spins_with_what_they_induce_μB": {"Ti4": 1.0, "Ti1": 1.0, "Ti2": 1.0, "Ti3": 1.0}, "chief_couplings": [{"pair": "Ti4–Ti3", "distance_Å": 2.98, "neighbours": 2, "spins": "parallel", "J_meV": 3.6}, {"pair": "Ti4–Ti2", "distance_Å": 2.99, "neighbours": 2, "spins": "parallel", "J_meV": -9.4}, {"pair": "Ti1–Ti3", "distance_Å": 2.99, "neighbours": 2, "spins": "opposed", "J_meV": -12.6}, {"pair": "Ti2–Ti3", "distance_Å": 3.0, "neighbours": 2, "spins": "parallel", "J_meV": 3.5}, {"pair": "Ti4–Ti1", "distance_Å": 3.0, "neighbours": 2, "spins": "opposed", "J_meV": 2.3}, {"pair": "Ti1–Ti2", "distance_Å": 3.01, "neighbours": 2, "spins": "opposed", "J_meV": 2.9}]}, "structure": {"cell": {"a": 5.967, "b": 5.972, "c": 5.989, "alpha": 90.05, "beta": 119.78, "gamma": 119.75}, "sites": [["Li", "1a", 0, 0, 0], ["Li", "1b", 0, 0, 0.5], ["Li", "1d", 0.5, 0, 0], ["Li", "1e", 0.5, 0.5, 0], ["Ti", "1c", 0, 0.5, 0], ["Ti", "1f", 0.5, 0, 0.5], ["Ti", "1g", 0, 0.5, 0.5], ["Ti", "1h", 0.5, 0.5, 0.5], ["O", "2i", 0.0051, 0.2691, 0.2418], ["O", "2i", 0.0093, 0.7362, 0.265], ["O", "2i", 0.494, 0.7564, 0.2624], ["O", "2i", 0.4946, 0.7386, 0.7313]], "relaxed_in": "r²SCAN+U (U = 1.4 eV on Ti)", "starting_structure": "a calculated one from the Materials Project"}, "ground_state": {"method": "r²SCAN+U", "program": "dft", "energy_above_hull_meV_per_atom": 23, "magnetic_order": "ferrimagnetic"}, "notes_on_the_results": {"notes": ["They are fitted to E = −Σ J e·e over pairs of unit vectors, so a positive J favours parallel spins. There are 7 couplings, out to 5.2 Å, which take in those of longer bonds. Of the couplings, 1 is too small to tell from none, and taken as none. The fit has no separate term for 2 bonds within that reach, the shortest at 5.17 Å, so their couplings are either missing or taken in by others. The fit misses the energies by 0.88 meV per spin, where those energies span 30 meV per spin. So large a misfit could hide weak couplings that matter, so the results are rough. One of the orders lies 7.9 meV per spin below the calculated order.", "All of one atom's couplings add up to: Ti4 −16.2, Ti1 +14.8, Ti2 −17.7, Ti3 +39.4 meV. In such a sum each counts as positive where it favours this order. In the model, parallel spins lie 7.4 meV per spin above this order, with the structure held.", "Cooled in UppASD, the model ends in another collinear order, 8.8 meV per spin below this order. That gain is 77.6% of the cooled state's energy. In that state the Ti4–Ti2 pairs at 2.99 Å that are parallel in this order have a mean cosine of −1.00, and the Ti2–Ti3 pairs at 3.00 Å that are parallel in this order have a mean cosine of −1.00.", "In a classical Monte Carlo (UppASD) the cooled state orders at 23 K, against 98 K in mean field. Since that state isn't the collinear order that was calculated, neither of its temperatures is given as a value. Many other orders have almost the same energy, and the order in which the simulated sample began may only be frozen in, so the Monte Carlo's figure is an upper bound. In a ferrimagnet the Curie–Weiss temperature describes only the susceptibility far above the transition, and says little about the transition itself.", "The remaining notes are on the crystal's structure and ground state.", "The crystal's structure is within 0.1 Å of space group I4_1/a.", "The crystal's relaxation began in space group Fd-3m with 16 atoms in the primitive cell, and didn't keep that symmetry.", "The crystal lies 23 meV per atom above another structure of this formula, one from the Materials Project in space group C2/c.", "Against the structure on which the magnetic orders were first compared, the lowest one's relaxation strains the crystal by up to 1.2% and shifts atoms by up to 0.08 Å."]}, "run_times": {"this_property": ["r²SCAN+U single point, 25 runs (spin-polarised): from 13 s (16 atoms, 5×5×5 k-mesh) to 56 s (32 atoms, 75 k-points) on 16 vCPUs (AMD EPYC), summing to 12 min.", "UppASD, classical Heisenberg Monte Carlo temperature scan with the model's ground state (4 spins and 12 couplings per cell, supercells of some thousands of spins): 59 s on 16 vCPUs (AMD EPYC).", "Together these used 3.6 vCPU-hours."]}}